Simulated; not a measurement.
{"material": "amorphous Y₆₂Hf₁₆La₁₃Si₉ oxide", "family": "amorphous high-κ oxides", "design": {"base": "Y", "second": "Si", "second_percent": 9, "third": "La", "third_percent": 13, "fourth": "Hf", "fourth_percent": 16, "nitrogen": 0}, "nominal_atomic_percent": {"Hf": 6.1, "La": 4.95, "O": 61.9, "Si": 3.43, "Y": 23.62}, "method": "One cell of this glass, which learned potentials quenched from the melt and DFT then relaxed. One cell's values scatter about the glass's. Springs kept the hot anions from pairing. So fast a quench leaves more disorder than a real glass has, and the composition may really crystallise or unmix. VASP then calculated the cells in r²SCAN+rVV10 at one k-point, without spin. A cell counts as relaxed if no force is over 0.15 eV/Å. A learned potential proposes how the ions follow a strain or a field, and directions in which it slides are pinned. That can leave one cell's modulus a fifth too high. The moduli are Voigt's averages, an upper bound. Neighbours are counted within 1.32 times the cation's usual distance to its three nearest anions, and their means are over the cations. The mean bond length averages each kind of bond's median. The formation energy is from the elements' crystals and molecules, whose runs had their own cutoff and k-meshes, with no correction. The electrons' responses are plain r²SCAN's. The spectrum is of independent electrons on a finer mesh, with the empty bands raised by HSE06's shift. Tauc's line is fitted where α is 30,000 to 200,000 per cm, and no gap is given where it ends well below the cells' lowest transitions. The index is at 633 nm, from ε∞ in a finite field, with that spectrum's dispersion.", "check_against_measurements": {"summary": "Against measurements on dense films and bulk glasses of oxides and oxynitrides, this method's mean error, and its root-mean-square error in a change, were: density 1% low and 5% (45 cases); Young's modulus 18% low and 21% (29 cases); index 1% high and 3% (34 cases); dielectric constant κ 3% low and 37% (76 cases); Tauc gap 13% low and 23% (31 cases, and 1 with no value). Over amorphous materials of all sorts, they were 1% high and 2% for 50 bond lengths, and 1% high and 13% for 53 coordination numbers. No formation energy or thermal conductivity was compared.", "properties": {"density": {"bar": "met", "least_change_taken_as_resolved": "12%"}, "Young's modulus": {"bar": "missed, with an error in a change of 21% (23% among films), against a bar of 11% and 64% for predicting no change", "least_change_taken_as_resolved": "26%"}, "refractive index": {"bar": "missed, with an error in a change of 4.1% among films, against a bar of 3.5% and 19% for predicting no change", "least_change_taken_as_resolved": "7%"}, "dielectric constant κ": {"bar": "missed, with an error in a change of 37% (45% among films), against a bar of 15% and 90% for predicting no change", "least_change_taken_as_resolved": "57%"}, "Tauc gap": {"bar": "missed, with an error in a change of 23%, against a bar of 9% and 39% for predicting no change", "least_change_taken_as_resolved": "26%"}, "mean bond length": {"bar": "missed, with an error in a change of 2.7% among films, against a bar of 2% and 22% for predicting no change", "least_change_taken_as_resolved": "4%"}, "mean coordination number": {"bar": "missed, with an error in a change of 13% (15% among films), against a bar of 10% and 69% for predicting no change", "least_change_taken_as_resolved": "17%"}}}, "atoms_in_the_cell": {"Hf": 6, "La": 5, "O": 60, "Si": 3, "Y": 23}, "density_g_per_cm3": 5.92, "youngs_modulus_gpa": 116.399, "mean_coordination": 6.135, "mean_bond_length_angstrom": 2.251, "formation_energy_ev_per_atom": -3.765, "static_dielectric_constant": 18.73, "refractive_index": 1.986, "tauc_gap_ev": 5.642, "bulk_modulus_gpa": 89.902, "shear_modulus_gpa": 45.319, "electronic_dielectric_constant": 3.841, "hse06_gap_between_levels_at_gamma_ev": 5.217, "failures": [], "structure_from_the_learned_potential": {"cubic_cell_side_angstrom": 11.082, "positions_angstrom": {"Hf": [[3.015, 5.096, 7.478], [2.065, 2.121, 1.247], [4.443, 10.175, 7.429], [0.761, 2.855, 6.234], [6.788, 1.309, 8.576], [9.726, 9.567, 4.771]], "La": [[10.329, 5.919, 5.535], [6.244, 10.62, 4.606], [8.448, 2.374, 5.161], [10.308, 10.615, 7.924], [1.49, 9.594, 0.222]], "O": [[3.27, 9.359, 5.786], [11.036, 6.872, 7.435], [3.998, 0.926, 4.351], [9.162, 8.772, 9.03], [5.631, 10.664, 9.012], [4.811, 6.255, 7.22], [2.39, 6.375, 6.006], [5.808, 1.934, 10.266], [6.338, 3.998, 1.029], [2.643, 3.252, 10.6], [2.48, 9.277, 2.484], [7.649, 3.065, 8.145], [0.963, 1.086, 6.995], [2.634, 6.159, 9.112], [8.109, 10.056, 3.515], [8.846, 2.519, 10.78], [0.423, 9.395, 5.793], [1.434, 0.971, 2.789], [8.908, 2.32, 2.732], [6.394, 6.244, 4.13], [8.527, 5.789, 9.044], [6.627, 10.949, 0.891], [11.078, 2.164, 0.931], [0.24, 3.568, 4.416], [9.859, 0.016, 0.349], [10.914, 5.018, 10.206], [8.632, 9.636, 6.439], [6.194, 1.782, 3.332], [7.771, 6.183, 6.363], [10.906, 1.613, 9.429], [3.497, 8.848, 8.432], [6.646, 8.092, 9.706], [6.331, 1.086, 6.539], [5.836, 5.519, 9.811], [0.752, 7.384, 0.385], [1.597, 4.0, 1.9], [8.648, 8.189, 0.957], [10.923, 9.62, 3.006], [6.375, 4.037, 5.668], [2.686, 3.639, 5.801], [9.155, 5.689, 1.598], [3.861, 9.022, 0.08], [6.107, 7.005, 1.465], [1.382, 3.758, 7.963], [8.349, 0.298, 9.035], [3.663, 0.965, 7.52], [2.421, 0.641, 10.816], [8.553, 4.637, 4.367], [3.707, 6.383, 3.532], [5.41, 8.771, 3.588], [4.467, 3.671, 8.065], [0.751, 9.173, 9.053], [9.266, 7.648, 4.177], [4.125, 3.454, 3.477], [4.106, 1.596, 1.647], [5.865, 9.034, 6.491], [9.946, 0.617, 4.821], [9.994, 3.518, 6.72], [0.354, 5.988, 3.417], [3.841, 5.832, 0.7]], "Si": [[7.257, 5.292, 5.085], [4.573, 1.92, 3.181], [10.117, 1.518, 10.837]], "Y": [[2.197, 4.843, 3.928], [2.093, 1.823, 8.884], [10.325, 0.615, 2.596], [5.273, 5.168, 2.459], [1.95, 10.344, 4.201], [10.3, 4.084, 2.394], [4.558, 2.476, 6.126], [7.417, 7.988, 2.879], [4.537, 7.363, 9.766], [9.704, 3.8, 8.938], [1.768, 5.325, 11.078], [4.057, 7.961, 2.001], [4.486, 7.452, 5.36], [7.599, 8.122, 7.674], [7.221, 2.021, 1.236], [1.695, 8.24, 7.212], [7.594, 6.208, 0.018], [7.951, 9.726, 10.654], [10.484, 7.467, 2.153], [6.568, 4.931, 7.896], [10.53, 7.127, 9.483], [4.725, 0.01, 10.996], [4.772, 3.844, 10.506]]}}, "structure_relaxed_by_dft": {"cubic_cell_side_angstrom": 11.084, "positions_angstrom": {"Hf": [[3.008, 5.089, 7.474], [2.071, 2.125, 1.242], [4.443, 10.151, 7.438], [0.748, 2.848, 6.228], [6.78, 1.304, 8.573], [9.727, 9.571, 4.769]], "La": [[10.339, 5.926, 5.521], [6.253, 10.616, 4.627], [8.439, 2.381, 5.139], [10.312, 10.618, 7.917], [1.486, 9.604, 0.232]], "O": [[3.273, 9.358, 5.797], [11.019, 6.861, 7.448], [4.012, 0.913, 4.355], [9.165, 8.786, 9.029], [5.655, 10.64, 9.013], [4.792, 6.247, 7.217], [2.358, 6.359, 6.001], [5.789, 1.923, 10.259], [6.341, 3.991, 1.031], [2.634, 3.254, 10.601], [2.48, 9.288, 2.492], [7.636, 3.072, 8.171], [0.985, 1.077, 6.98], [2.627, 6.138, 9.12], [8.124, 10.074, 3.507], [8.855, 2.533, 10.791], [0.417, 9.392, 5.804], [1.445, 0.973, 2.787], [8.915, 2.321, 2.731], [6.395, 6.256, 4.124], [8.519, 5.81, 9.036], [6.622, 10.949, 0.881], [0.01, 2.163, 0.924], [0.238, 3.589, 4.413], [9.859, 0.016, 0.35], [10.895, 5.023, 10.24], [8.621, 9.642, 6.428], [6.217, 1.773, 3.342], [7.777, 6.19, 6.358], [10.916, 1.61, 9.418], [3.494, 8.824, 8.437], [6.642, 8.082, 9.704], [6.347, 1.099, 6.534], [5.838, 5.512, 9.817], [0.758, 7.39, 0.387], [1.615, 4.0, 1.908], [8.656, 8.2, 0.944], [10.936, 9.626, 3.016], [6.376, 4.044, 5.666], [2.68, 3.626, 5.814], [9.141, 5.706, 1.605], [3.847, 9.02, 0.077], [6.1, 7.011, 1.461], [1.354, 3.759, 7.959], [8.357, 0.323, 9.044], [3.693, 0.955, 7.544], [2.432, 0.643, 10.816], [8.559, 4.644, 4.351], [3.713, 6.381, 3.534], [5.412, 8.774, 3.59], [4.455, 3.671, 8.07], [0.75, 9.184, 9.053], [9.265, 7.654, 4.17], [4.151, 3.455, 3.521], [4.118, 1.621, 1.652], [5.865, 9.017, 6.497], [9.963, 0.624, 4.836], [9.975, 3.501, 6.714], [0.363, 5.997, 3.395], [3.846, 5.819, 0.703]], "Si": [[7.262, 5.3, 5.079], [4.594, 1.922, 3.191], [10.122, 1.518, 10.831]], "Y": [[2.2, 4.84, 3.936], [2.103, 1.825, 8.881], [10.331, 0.618, 2.601], [5.274, 5.17, 2.457], [1.95, 10.357, 4.215], [10.3, 4.094, 2.381], [4.566, 2.48, 6.128], [7.42, 8.001, 2.862], [4.53, 7.345, 9.774], [9.703, 3.814, 8.935], [1.762, 5.327, 0.005], [4.048, 7.964, 2.004], [4.49, 7.451, 5.354], [7.611, 8.118, 7.679], [7.225, 2.013, 1.23], [1.69, 8.228, 7.217], [7.589, 6.211, 0.015], [7.94, 9.729, 10.637], [10.487, 7.478, 2.155], [6.568, 4.936, 7.897], [10.528, 7.137, 9.5], [4.722, 0.005, 10.988], [4.766, 3.84, 10.513]]}}, "run_times": ["melt and quench on the learned potential PET-MAD-S 1.6 (with VASP's single points, to correct its pressure), 6 runs (97 to 100 atoms): 6,714 to 12,778 s each on 4 vCPUs (AMD EPYC).", "r²SCAN+rVV10 relaxation in VASP, 6 runs (97 to 100 atoms): 450 to 1,181 s each on 16 vCPUs (AMD EPYC, Intel Xeon).", "r²SCAN response to a field in VASP, 4 runs (97 to 100 atoms): 2,991 to 5,100 s each on 16 vCPUs (AMD EPYC).", "r²SCAN+rVV10 force constants in VASP, 4 runs (97 to 100 atoms): 725 to 1,045 s each on 16 vCPUs (AMD EPYC, Intel Xeon).", "r²SCAN+rVV10 elastic constants in VASP, 6 runs (97 to 100 atoms): 1,091 to 1,874 s each on 16 vCPUs (AMD EPYC).", "HSE06 levels in VASP, 4 runs (97 to 100 atoms): 292 to 646 s each on 16 vCPUs (AMD EPYC).", "r²SCAN optical spectrum in VASP, 4 runs (97 to 100 atoms): 575 to 1,746 s each on 16 vCPUs (AMD EPYC, Intel Xeon)."]}